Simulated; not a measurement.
{"formula": "NaCuAs2Se4", "space_group": "Fmm2", "property": "relaxed structure and formation energy", "method": {"name": "r²SCAN", "program": "dft", "known_error": "On compounds other than oxides and halides in our tests, it missed measured formation enthalpies by 0.06 eV per atom and volumes by 1.6% on average."}, "notes": ["A learned potential took the relaxation's first steps, and DFT finished it. No distortion of lower symmetry was looked for, except any that an order of spins or orbitals brings, so the crystal may be unstable against one.", "The hull is built from a list of measured and predicted phases of these elements, in the same method. Most of those were relaxed by a learned potential and then loosely by DFT, which in a few left the potential's cell as it was.", "In our tests the cohesive energies of 22 transition metals missed by 0.4 eV per atom on average, and a compound carries its elements' errors in proportion.", "The states at the Fermi level are averaged over about 0.1 eV.", "A label such as Se1 counts that element's sites, in the structure's order.", "Our list of phases has no other structure of this formula, so none was compared.", "r²SCAN puts Cu's and Ag's filled d levels too high, so such a compound's gap is typically 0.6 to 1.1 eV too narrow, and can close."], "structure": {"cell": {"a": 7.804, "b": 10.364, "c": 8.93}, "sites": [["Na", "4a", 0, 0, 0], ["Cu", "4a", 0, 0, 0.4317], ["As", "8b", 0.25, 0.25, 0.2107], ["Se", "8c", 0, 0.2197, 0.5304], ["Se", "8d", 0.2403, 0, 0.2654]], "relaxed_in": "r²SCAN", "before_relaxation": {"source": "a calculated one from the Alexandria database", "space_group": "Fmm2", "cell": {"a": 7.944, "b": 10.394, "c": 9.031}, "sites": [["Na", "4a", 0, 0, 0], ["Cu", "4a", 0, 0, 0.4301], ["As", "8b", 0.25, 0.25, 0.2076], ["Se", "8c", 0, 0.2193, 0.5279], ["Se", "8d", 0.2406, 0, 0.2672]]}}, "values": {"formation_energy_eV_per_atom": -0.29, "energy_above_hull_meV_per_atom": 123, "cohesive_energy_eV_per_atom": 2.89, "band_gap_eV": 0.0, "states_at_fermi_level_per_eV_per_atom": 0.13, "unenhanced_sommerfeld_coefficient_mJ_per_K2_per_mol_of_atoms": 0.31, "density_g_per_cm3": 5.08, "volume_Å3_per_atom": 22.57, "magnetic_order": "none", "dimensions_of_bonding": 3, "is_polar": true, "nearest_neighbours_Å": {"Cu–Se": 2.39, "As–Se": 2.55, "Na–Se": 2.91}, "neighbours": {"Na": "6 Se (2 at 2.91, 2 at 2.92 and 2 at 3.02 Å) [NaSe₆ octahedron, angles 77 to 98°]", "Cu": "4 Se (2 at 2.39 and 2 at 2.44 Å) [CuSe₄, with angles of 103 and 138°]", "As": "4 Se (2 at 2.55 and 2 at 2.64 Å)", "Se1": "1 Cu at 2.44 Å, 2 As at 2.55 Å and 1 Na at 2.92 Å", "Se2": "1 Cu at 2.39 Å, 2 As at 2.64 Å and 2 Na at 2.91 and 3.02 Å"}, "shortest_distances_of_other_pairs_Å": {"Na–Cu": 3.86}, "lowest_mixture_of_other_formulas": [{"formula": "NaAsSe2", "space_group": "Cc", "share_of_atoms": 0.5, "formation_energy_eV_per_atom": -0.653, "structure_is_by_analogy": true}, {"formula": "Cu3AsSe4", "space_group": "I-42m", "share_of_atoms": 0.25, "formation_energy_eV_per_atom": -0.194, "structure_is_from": "the Materials Project"}, {"formula": "As2Se3", "space_group": "P2_1/c", "share_of_atoms": 0.156, "formation_energy_eV_per_atom": -0.141, "structure_is_from": "the Materials Project"}, {"formula": "CuAsSe", "space_group": "Pnma", "share_of_atoms": 0.094, "formation_energy_eV_per_atom": -0.172, "structure_is_from": "the Materials Project"}], "energy_above_that_mixture_meV_per_atom": 123}, "notes_on_the_results": {"notes": ["The formation energy is relative to bcc Na, fcc Cu, black As (not its usual form) and trigonal Se.", "The CuAsSe in the mixture lies 3 meV per atom below a measured form, which is in space group Pbcn (COD 1528199).", "No lower state came from starting with parallel spins.", "It has no gap, as the valence and conduction bands overlap, by at least 0.30 eV."]}, "run_times": {"relaxation_and_ground_state": ["The learned potential PET-MAD, first guess at the structure, which DFT may not use (8 atoms): 11 s on 4 vCPUs (AMD EPYC).", "r²SCAN single point, 5 runs (8 atoms): from 23 s (6×6×6 k-mesh, light settings) to 2.3 min (6×6×6 k-mesh, spin-polarised, light settings) on 4 vCPUs, summing to 5.7 min.", "r²SCAN relaxation, 2 runs (8 atoms): 30 s (192 k-points, 7 steps) and 1.8 min (576 k-points, 5 steps) on 16 vCPUs (AMD EPYC).", "r²SCAN single point with band energies, 2 runs (8 atoms, 288 k-points): 34 s (bands at 239 k-points) and 99 s (bands at 754 k-points) on 16 vCPUs.", "r²SCAN single point with band energies, 2 runs (8 atoms, 288 k-points): 41 s (bands at 10 k-points) and 55 s (bands at 30 k-points) on 4 vCPUs (Intel Xeon).", "Together these used 1.7 vCPU-hours."]}}